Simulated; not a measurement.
{"formula": "CsSrH2F", "space_group": "P4/mmm", "property": "refractive index and optical absorption", "method": {"name": "r²SCAN by independent particles, moved to HSE06's gap, without excitons, local fields, phonons or spin–orbit coupling", "program": "dft", "known_error": "In our tests on 54 crystals with direct gaps over 1.2 eV, it missed the refractive index measured below the gap by 3% on average, while Abbe numbers were about a quarter too high, and absorption near the edge was often only half the measured."}, "notes": ["The onsets share the error of HSE06's gap. In our tests on 150 semiconductors to which it gave 1 to 4 eV, HSE06 missed the measured gap by 0.3 eV on average, and was up to about 1 eV too narrow in ionic ones.", "The remaining notes are on the crystal's structure and ground state.", "The gap in r²SCAN is typically 20 to 30% too narrow, by our tests."], "structure": {"cell": {"a": 4.845, "c": 4.767}, "sites": [["Cs", "1a", 0, 0, 0], ["Sr", "1d", 0.5, 0.5, 0.5], ["H", "2e", 0, 0.5, 0.5], ["F", "1c", 0.5, 0.5, 0]], "relaxed_in": "r²SCAN", "starting_structure": "a calculated one from the Alexandria database"}, "values": {"refractive_index_at_long_wavelengths": 1.64, "electronic_permittivity": 2.69, "refractive_index_at_589_nm": 1.68, "refractive_index_at_589_nm_by_polarisation": {"across c": 1.68, "along c": 1.67}, "birefringence_at_long_wavelengths": 0.003, "birefringence_at_589_nm": 0.005, "abbe_number": 25, "onset_of_direct_absorption_at_1_per_μm_eV": 3.81, "onset_above_band_gap_eV": 0.04, "onset_of_direct_absorption_at_10_per_μm_eV": 5.25, "direct_absorption_at_589_nm_per_μm": 0, "efficiency_of_an_ideal_solar_cell_0.5_μm_thick_by_direct_absorption_percent": 0.2}, "ground_state": {"method": "r²SCAN", "program": "dft", "energy_above_hull_meV_per_atom": 30, "magnetic_order": "none"}, "notes_on_the_results": {"notes": ["Every transition is moved up by 0.59 eV, which makes the least direct gap 3.76 eV, as in HSE06. That is also its band gap.", "The transition across r²SCAN's least direct gap, at M, is allowed: its Kane energy 2|p|²/m is 2.11 eV, as a mean over polarisations (3.2 across c and 0.00 along c). That is summed over the 2 transitions within about 0.03 eV of the lowest.", "Some polarisation reaches 1 per μm at 3.79 eV, and at 4.57 eV all of them do, a spread of 0.78 eV. By axis, it is first reached at 3.79 eV across c and 4.57 eV along c.", "Up to 11 eV, the mean ε₂, smoothed by 0.1 eV, has peaks of 2.0 at 5.6 eV, 2.6 at 6.5 eV, 2.5 at 7.7 eV and 1.9 at 9.4 eV."]}, "run_times": {"this_property": ["HSE06 single point with band energies (5 atoms, 54 k-points, bands at 2 k-points): 7 s on 16 vCPUs (Intel Xeon).", "r²SCAN single point with independent-particle optics (5 atoms, 128 k-points, 41 bands, k·p interpolation between the k-points): 15 s on 4 vCPUs (Intel Xeon).", "r²SCAN single point with independent-particle optics (5 atoms, 128 k-points, 1 k-point for the optics, 16 empty bands): 5 s on 4 vCPUs (Intel Xeon).", "Together these used 3.2 vCPU-minutes."]}}